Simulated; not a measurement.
{"formula": "BaSr2(PO4)2", "space_group": "R-3m", "property": "large polarons", "method": {"name": "r²SCAN, by Fröhlich's model and Feynman's solution of it, from the band masses, the Born charges and the vibrations at Γ", "program": "dft", "known_error": "In our tests on six simple semiconductors and halides, the electrons' coupling lay within 20% of the value that follows from measurements in five (listed by Devreese, arXiv:cond-mat/0004497) and was half of it in CuCl (whose measured phonon we took from memory), and holes, edges of d or f bands and compounds of Pb, Bi or Po weren't tested."}, "notes": ["Masses are in electron masses, at the polar phonons' energy from each band edge, and α is the Fröhlich coupling. The model leaves out short-range forces, which can trap a carrier whatever its α.", "Here k is in the reciprocal vectors of the cell that is given.", "The remaining notes are on the crystal's structure and ground state.", "The gap in r²SCAN is typically 20 to 30% too narrow, by our tests."], "caution": "Some of these results are doubtful; see the notes after them.", "values": {"electron_frohlich_coupling": null, "electron_polaron_binding_meV": null, "electron_polaron_mass_m_e": null, "hole_frohlich_coupling": null, "hole_polaron_binding_meV": null, "hole_polaron_mass_m_e": null, "mean_longitudinal_polar_phonon_meV": 47}, "structure": {"cell": {"a": 5.448, "c": 20.258}, "sites": [["Ba", "3a", 0, 0, 0], ["Sr", "6c", 0, 0, 0.208], ["P", "6c", 0, 0, 0.4101], ["O", "6c", 0, 0, 0.3341], ["O", "18h", 0.1541, 0.8459, 0.5636]], "relaxed_in": "r²SCAN", "starting_structure": "a calculated one from the Materials Project"}, "ground_state": {"method": "r²SCAN", "program": "dft", "energy_above_hull_meV_per_atom": 13, "magnetic_order": "none"}, "notes_on_the_results": {"notes": ["ε∞ is 3.02 and ε₀ is 12.5, and 1/ε∞ − 1/ε₀, as a mean over directions, is 0.250. The longitudinal polar modes that screen most lie between 26 and 136 meV. One mean stands for them only roughly.", "Electrons, at Γ: the conductivity mass is 0.45, and α uses ⟨√m⟩² = 0.45. Summed over the polar modes, α is 2.97, and with a mean phonon of 47 meV the length √(ħ/2mω) is 13.4 Å. The polaron is bound by 147 meV, and its mass is 0.83. None of these numbers for the electrons counts as a value, since in r²SCAN another valley at a point near k = (0.1, 0, 1.48), or a flat stretch of the band, lies within 0.05 eV of their edge, and the model leaves that out.", "Holes, at the zone-boundary point k = (0, 0, 1.5): the conductivity mass is 2.8, and α uses ⟨√m⟩² = 2.8, over 2 bands. Summed over the polar modes, α is 7.55, and with a mean phonon of 47 meV the length √(ħ/2mω) is 5.3 Å. The polaron is bound by 422 meV, and its mass is 190. With the band's anisotropy, the coupling is taken to add to the polaron's mass as α = 9.14 would in a round band. The bands' mixing, which is left out, would make the polaron heavier. By direction and band, the masses run from about 1.2 to 8.5 or more, so one mass stands for them only roughly. The polaron's binding and mass are unsure, since so strongly coupled a carrier may well trap itself and hop, which a large polaron's model doesn't describe. None of these numbers for the holes counts as a value, since in r²SCAN another valley at a point near k = (0.34, 0.34, 0), or a flat stretch of the band, lies within 0.05 eV of their edge, and the model leaves that out."]}, "run_times": {"this_property": ["r²SCAN DFPT Γ-point phonons, permittivity and Born charges with their ground state (13 atoms, 108 k-points, further k-points of its own for the field's response): 28 s on 16 vCPUs (AMD EPYC).", "r²SCAN single point with band energies, 7 runs (13 atoms, 108 k-points): from 8 s (bands at 11 k-points) to 16 s (bands at 56 k-points) on 4 vCPUs (AMD EPYC), summing to 76 s.", "Together these used 13 vCPU-minutes."]}}